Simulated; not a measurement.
{"formula": "Cu2CoSiS4", "space_group": "I-42m", "property": "relaxed structure and formation energy", "method": {"name": "r²SCAN", "program": "dft", "known_error": "On compounds other than oxides and halides in our tests, it missed measured formation enthalpies by 0.06 eV per atom and volumes by 1.6% on average. Its competing phases and elements may have used any of our builds. Put on one zero, their energies agreed within 0.13 meV per atom in nine of ten, but about one magnetic run in fifty ended in another state."}, "notes": ["A learned potential took the relaxation's first steps, and DFT finished it. No distortion of lower symmetry was looked for, except any that an order of spins or orbitals brings, so the crystal may be unstable against one.", "The hull is built from a list of measured and predicted phases of these elements, in the same method. Most of those were relaxed by a learned potential and then loosely by DFT, which in a few left the potential's cell as it was.", "In our tests the cohesive energies of 22 transition metals missed by 0.4 eV per atom on average, and a compound carries its elements' errors in proportion.", "Our list of phases has no other structure of this formula, so none was compared.", "Its gap is called direct or indirect in the zone of the magnetic cell, which is twice as large as the crystal's primitive cell and folds its bands.", "r²SCAN can choose the wrong magnetic order, or give one to a crystal that really has none."], "caution": "Some of these results are doubtful; see the notes after them.", "structure": {"cell": {"a": 5.195, "c": 10.42}, "sites": [["Cu", "4d", 0, 0.5, 0.25], ["Co", "2a", 0, 0, 0], ["Si", "2b", 0, 0, 0.5], ["S", "8i", 0.2376, 0.2376, 0.3785]], "relaxed_in": "r²SCAN", "before_relaxation": {"source": "a measured one from the Crystallography Open Database", "space_group": "I-42m", "cell": {"a": 5.264, "c": 10.316}, "sites": [["Cu", "4d", 0, 0.5, 0.25], ["Co", "2a", 0, 0, 0], ["Si", "2b", 0, 0, 0.5], ["S", "8i", 0.2302, 0.2302, 0.3767]]}}, "values": {"formation_energy_eV_per_atom": -0.564, "energy_above_hull_meV_per_atom": 0, "cohesive_energy_eV_per_atom": 4.19, "band_gap_eV": 0.55, "gap_is_direct": false, "least_direct_gap_eV": 0.85, "density_g_per_cm3": 4.04, "volume_Å3_per_atom": 17.58, "magnetic_order": "antiferromagnetic", "kind_of_order_is_decided_in_this_method": true, "net_moment_μB_per_formula_unit": 0.0, "dimensions_of_bonding": 3, "is_polar": false, "nearest_neighbours_Å": {"Si–S": 2.16, "Cu–S": 2.27, "Co–S": 2.31}, "neighbours": {"Cu": "4 S at 2.27 Å [CuS₄ tetrahedron]", "Co": "4 S at 2.31 Å [CoS₄ tetrahedron]", "Si": "4 S at 2.16 Å [SiS₄ tetrahedron]", "S": "1 Si at 2.16 Å, 2 Cu at 2.27 Å and 1 Co at 2.31 Å"}, "shortest_distances_of_other_pairs_Å": {"Cu–Cu": 3.67, "Co–Si": 3.67, "Cu–Co": 3.68, "Cu–Si": 3.68}, "lowest_mixture_of_other_formulas": [{"formula": "Cu5Si2S7", "space_group": "C2", "share_of_atoms": 0.7, "formation_energy_eV_per_atom": -0.55, "structure_is_by_analogy": true}, {"formula": "CoS", "space_group": "F-43m", "share_of_atoms": 0.233, "formation_energy_eV_per_atom": -0.51, "structure_is_from": "our own calculations"}, {"formula": "SiS2", "space_group": "Ibam", "share_of_atoms": 0.05, "formation_energy_eV_per_atom": -0.759, "structure_is_from": "the Materials Project"}, {"formula": "CoSi", "space_group": "P2_13", "share_of_atoms": 0.017, "formation_energy_eV_per_atom": -0.479, "structure_is_from": "the Materials Project"}], "energy_above_that_mixture_meV_per_atom": -14}, "measured": ["Measured at an unlisted temperature: a = 5.264 Å and c = 10.316 Å (Gulay et al., Journal of Alloys and Compounds 377, 306, 2004; COD 1533601). The relaxed volume is 1.6% smaller. In the measured cell, the relaxed fractional coordinates put every atom within 0.06 Å of its measured place.", "Measured: density 3.96 g/cm³ (tetragonal, calculated from X-ray cell).", "Measured: volume 17.87 Å³/atom (diffraction)."], "notes_on_the_results": {"notes": ["Through its 4 S, Cu shares corners with 4 Cu (Cu–S–Cu 108°), 4 Co and 4 Si. Through its 4 S, Co shares corners with 8 Cu and 4 Si. Through its 4 S, Si shares corners with 8 Cu and 4 Co.", "The formation energy is relative to fcc Cu, ferromagnetic fcc Co (lower in r²SCAN than its usual form), diamond Si and orthorhombic S₈.", "The Cu₅Si₂S₇ in the mixture lies 8 meV per atom below a measured form, which is in space group Cc (COD 2107232).", "The relaxed crystal is itself among the listed phases, one from the Materials Project, and the Materials Project or the COD lists a sample in its space group.", "Without a U, the gap in r²SCAN of a compound with moments on an open d shell can be several times too narrow."]}, "run_times": {"relaxation_and_ground_state": ["r²SCAN single point, 8 runs: from 7 s (8 atoms, 147 k-points, light settings) to 24 s (16 atoms, 64 k-points, spin-polarised, light settings) on 4 vCPUs (AMD EPYC), summing to 1.9 min.", "r²SCAN single point, 2 runs (16 atoms, spin-polarised): 9 s (64 k-points, light settings) and 15 s (144 k-points) on 16 vCPUs (AMD EPYC).", "r²SCAN relaxation (8 atoms, 128 k-points, spin-polarised, 5 steps): 20 s on 4 vCPUs (AMD EPYC).", "r²SCAN single point with band energies, 2 runs (16 atoms, 144 k-points, spin-polarised): 23 s (bands at 14 k-points) and 50 s (bands at 154 k-points) on 16 vCPUs (AMD EPYC).", "Together these used 35 vCPU-minutes."]}}